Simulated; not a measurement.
{"formula": "Ca", "space_group": "Fm-3m", "property": "the thermal expansion, the Grüneisen parameter, and the volume and bulk modulus when warm", "method": {"name": "quasi-harmonic phonons, starting from the crystal as relaxed in r²SCAN", "program": "The DFT code; the learned potential PET-OMAD; the learned potential PET-MAD; the learned potential PET-OMat", "settings": {"functional": "r2SCAN", "axes": false}, "run_in": "r²SCAN", "by_quantity": ["bulk modulus: r²SCAN, Reuss's bound at 300 K", "Grüneisen parameter, linear thermal expansion: r²SCAN, quasi-harmonic to first order, at 300 K", "heat capacity: r²SCAN, quasi-harmonic to first order, at constant pressure, with the electrons' part, if any, at 300 K"], "in_general": "Phonons at a few wavevectors are calculated with the crystal pulled and pushed, after relaxing it in the chosen functional. Grüneisen's relation gives the expansion, at the volume of 0 K. Further anharmonicity and magnetic disorder are left out. For 50 simple crystals at 300 K, PBEsol and r²SCAN were typically 5–10% off measurement, and one time in ten a quarter off (Adachi, 2009; Corruccini and Gniewek, 1961; others). The DFT code gives the forces and stresses. Our own scripts take the compliance and the phonons by finite differences, and sum over the modes. Learned potentials, on structures that they relaxed, usually guide the choice of wavevectors and swelling.", "caveats": ["Learned potentials only chose its wavevectors and screened its stability.", "Here the full approximation takes each frequency as a straight line in the strain. In our test on seven cubic crystals, a fifth to a third of its rise over the first-order value came from that simplification.", "This first-order formula was chosen here over the full quasi-harmonic one because it matched measured expansions better, and this crystal may have been among those compared."]}, "values": {"mean_linear_thermal_expansion_at_300_K_by_r²SCAN_in_10⁻⁶/K": 18.8, "mean_linear_thermal_expansion_from_300_to_1000_K_by_r²SCAN_in_10⁻⁶/K": null, "mean_Grüneisen_parameter_at_300_K_by_r²SCAN": 1.04, "thermal_pressure_coefficient_at_300_K_by_r²SCAN_in_MPa/K": 1.0, "Reuss_bulk_modulus_at_300_K_by_r²SCAN_in_GPa": "17.1 (and 17.9 at 0 K without vibrations)", "heat_capacity_at_constant_pressure_at_300_K_by_r²SCAN_in_J/(K·mol_of_atoms)": 25.5, "volume_at_300_K_with_vibrations_by_r²SCAN_in_Å³_per_atom": "43.93 (and 43.15 without them)", "mean_linear_thermal_expansion_at_300_K_in_the_full_quasi-harmonic_approximation_by_r²SCAN_in_10⁻⁶/K": 20.0, "share_of_the_positive_part_of_the_expansion_at_300_K_that_modes_with_a_negative_Grüneisen_parameter_cancel_by_r²SCAN_in_%": 0}, "structure": {"cell": {"a": 5.568}, "sites": [["Ca", "4a", 0, 0, 0]], "relaxed_in": "r²SCAN", "starting_structure": "a measured one from the Crystallography Open Database"}, "notes_on_the_results": {"notes": ["Thermal expansion, quasi-harmonic to first order, in the DFT code with r²SCAN. The phonons are frozen waves at 6 special wavevectors, in supercells of up to 6 atoms, with the crystal pulled and pushed by up to 0.8%. The wavevectors were chosen by the learned potentials PET-OMAD and PET-MAD, which give 21.2 and 19.6 × 10⁻⁶/K for the mean coefficient, on structures that the potentials relaxed and DFT didn't. In our tests such a set typically missed a denser one's mean coefficient by 1%, and one time in ten by 4%.", "At 300 K the mean linear coefficient is 18.8 × 10⁻⁶/K. The mean coefficient is 14.8 at 100 K, 18.0 at 200 K, 19.0 at 400 K, 19.2 at 500 K and 19.4 at 700 K. By 1000 K its mean length has changed by over 1.7%, beyond which this first-order theory isn't trusted. At face value, and if the crystal stays solid, it gives 19.5 at 1000 K, 19.7 at 1300 K and an average of 19.3 from 300 to 1000 K, which isn't counted as a result. The modes and the stiffness are kept as at 0 K, so a real crystal's coefficient usually rises further when hot.", "At 300 K the coefficient is the mean Grüneisen parameter, 1.04, times the heat capacity, 0.96 J/(K cm³), over three times the bulk modulus, 17.7 GPa by Reuss's bound, all at the volume that zero-point motion gives at 0 K. The first two multiply to the thermal pressure coefficient, by which the pressure rises at fixed volume: 1.00 MPa/K. The full quasi-harmonic approximation, which lets the crystal soften as it swells, gives 20.0 × 10⁻⁶/K, which is no surer. Here the full approximation takes each frequency as a straight line in the strain. In our test on seven cubic crystals, a fifth to a third of its rise over the first-order value came from that simplification.", "The lowest third of the modes, at 76 cm⁻¹ on average, have a Grüneisen parameter of 0.73, and add 4.4 × 10⁻⁶/K to the mean coefficient. For the middle third (118 cm⁻¹) those are 1.04 and 6.1, and for the highest (148 cm⁻¹) 1.43 and 8.2. In our test, a finer set of wavevectors typically moved such a parameter by under 0.1, but by up to 0.4, and a frequency by up to 6%. The electrons add 0.1 × 10⁻⁶/K to the mean coefficient. No mode at these wavevectors has a negative Grüneisen parameter.", "Zero-point motion changes the static crystal's volume by +0.51%, and warming to 300 K by a further +1.29%, which makes 43.93 Å³ per atom. That takes the bulk modulus from the static crystal's 17.9 GPa to 17.1. The heat capacity at 300 K is 25.1 J/(K·mol of atoms) at constant volume, and 25.5 at constant pressure. Of each, 0.8 is the electrons'.", "The calculated modes' frequencies follow, in cm⁻¹ at the volume of 0 K, with each one's Grüneisen parameter under an even pressure in brackets. At q = (1/6, 1/6, 1/6), which stands for 7.4% of the zone: 2 × 38 (0.46), 84 (1.22). At L, which stands for 3.7% of the zone: 2 × 76 (0.51), 158 (1.58). At q = (1/2, 1/6, 1/6), which stands for 22.2% of the zone: 82 (0.94), 89 (0.80), 131 (1.35). At q = (1/2, 1/2, 1/6), which stands for 22.2% of the zone: 75 (0.54), 110 (1.09), 148 (1.46). At q = (5/6, 1/6, 1/6), which stands for 22.2% of the zone: 119 (0.88), 128 (1.11), 159 (1.51). At q = (5/6, 1/2, 1/6), which stands for 22.2% of the zone: 102 (0.85), 137 (1.30), 153 (1.45). Here q is in the reciprocal axes of the conventional cell.", "In DFT the crystal is stable at the wavevectors that were calculated, near the volume that zero-point motion gives it, and hasn't been tested elsewhere. The electrons are smeared by 0.25 eV, which can hide an instability that comes from states near the Fermi level. The crystal is stable throughout the zone in the learned potentials PET-OMAD, PET-MAD and PET-OMat, on structures that the potentials relaxed and DFT didn't. Left out are defects, melting and other changes of phase, and any anharmonicity beyond the modes' shift with strain."], "on_the_method": {"caveats": ["The wavevectors were chosen by the learned potentials PET-OMAD and PET-MAD, which give 21.2 and 19.6 × 10⁻⁶/K for the mean coefficient, on structures that the potentials relaxed and DFT didn't. In our tests such a set typically missed a denser one's mean coefficient by 1%, and one time in ten by 4%.", "For the middle third (118 cm⁻¹) those are 1.04 and 6.1, and for the highest (148 cm⁻¹) 1.43 and 8.2. In our test, a finer set of wavevectors typically moved such a parameter by under 0.1, but by up to 0.4, and a frequency by up to 6%."]}}, "run_times": {"this_calculation": ["The learned potential PET-OMAD, relaxation, and quasi-harmonic phonons in supercells (1-atom unit cell): 21 s on 4 vCPUs (Intel Xeon).", "The learned potential PET-MAD, relaxation, and quasi-harmonic phonons in supercells (1-atom unit cell): 23 s on 4 vCPUs (Intel Xeon).", "The learned potential PET-OMat, relaxation, and quasi-harmonic phonons in supercells (1-atom unit cell): 20 s on 4 vCPUs (Intel Xeon).", "r²SCAN single point, 18 runs: from 1 s (1 atom, 17×17×17 k-mesh) to 27 s (6 atoms, 126 k-points) on 4 vCPUs (AMD EPYC), summing to 4.0 min.", "Together these used 20 vCPU-minutes."]}}